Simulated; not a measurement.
{"formula": "V1.25Ru0.75O5", "space_group": "Pmmn", "property": "random alloy", "of": {"alloy": "(V1-xRux)2O5", "x": 0.375}, "method": {"name": "r²SCAN+rVV10 on a special quasirandom cell of 56 atoms, at 0 K and without the entropy of mixing", "program": "The DFT code, and icet 4.0 for the arrangement", "known_error": "We have no test on such alloys, and in our tests on eight alloys of two metals, the mixing energy missed the measured or fitted one by 17 meV per atom on average, and by 48 in Cu–Au."}, "notes": ["In our tests on metals, r²SCAN made strong magnets' moments 14% too large on average, and gave moments to many that have no magnetic order, which can also shift a mixing energy.", "Without a U, r²SCAN's gap in a compound with moments on an open d shell can be several times too narrow, or missing.", "Spin–orbit coupling is left out, though it is strong on Ru, and can change or remove the moments, and with them the order and any gap.", "The formation energy is relative to hcp Ru, bcc V and O₂ molecules.", "The V₂O₅ on the hull lies 13 meV per atom below a measured form, which is in space group Pmmn (COD 2020756)."], "caution": "Some of these results are doubtful; see the notes after them.", "structure": {"origin_choice": 2, "cell": {"a": 3.71, "b": 11.995, "c": 3.783}, "sites": [[{"V": 0.625, "Ru": 0.375}, "4e", 0.25, 0.1019, 0.0646], ["O", "2a", 0.25, 0.25, 1.0102], ["O", "4e", 0.25, 0.0988, 0.5077], ["O", "4e", 0.25, 0.5696, 1.0003]], "relaxed_in": "r²SCAN+rVV10", "starting_structure": "one between the relaxed V2O5 and Ru2O5, both begun in the structure of V2O5, which is a measured one from the Crystallography Open Database"}, "values": {"mixing_energy_meV_per_atom": 43.7, "interaction_parameter_eV_per_shared_site": 0.653, "formation_energy_eV_per_atom": -1.868, "net_spin_moment_μB_per_atom": null, "mean_sizes_of_spin_moments_in_atomic_spheres_μB": {"Ru": 0.48}, "density_g_per_cm3": 4.33, "volume_Å3_per_atom": 12.03, "volume_above_vegards_law_percent": -3.4}, "ground_state": {"method": "r²SCAN+rVV10", "program": "dft", "energy_above_hull_meV_per_atom": 102}, "notes_on_the_results": {"notes": ["Those differ slightly, which adds to the error of any difference between the runs, and can by itself fail a check.", "The cell has no gap in r²SCAN+rVV10, so HSE06 wasn't run.", "Ru2O5 relaxes far from this structure, into space group Cmmm, and the mixing energy and Vegard's law are taken from that form.", "Among measured and predicted phases the hull is of V2O5 (P4/n) and Ru2O5 (C2/c), and lies 58 meV per atom below those end members.", "The mixing energy takes the end members on the cell's own k-points, and would be 43.7 meV per atom with them on their usual meshes. In our tests on small cells of metals, the k-points left errors of up to 4 meV per atom in the mixing energy.", "The cell's spins were started in the antiferromagnetic order that was found for Ru2O5. No other start was tried, so a lower state may exist, and a real alloy's spins may be disordered. The mixing energy is taken from each end member's own lowest state, which for V2O5 has no moments.", "Of its spins, 2 of the 6 on Ru ended reversed.", "The cell's net moment of 0.04 μB per atom doesn't count as a value, since it depends on how this one arrangement shares the atoms between the two directions of spin.", "The structure is the supercell's average, in V2O5's symmetry, and the atoms lie up to 0.35 Å from its sites. A learned potential took the relaxation's first steps, and DFT finished it."]}, "run_times": {"this_property": ["r²SCAN+rVV10 single point (14 atoms, 60 k-points, spin-polarised): 15 s on 4 vCPUs (Intel Xeon).", "r²SCAN+rVV10 relaxation, 2 runs (14 atoms): 7 s (224 k-points, 2 steps) and 9 s (60 k-points, 10 steps) on 16 vCPUs (AMD EPYC).", "r²SCAN+rVV10 relaxation (14 atoms, 48 k-points, 2 steps): 8 s on 4 vCPUs (Intel Xeon).", "r²SCAN+rVV10 single point with band energies (14 atoms, 48 k-points, bands at 97 k-points): 4 s on 16 vCPUs (AMD EPYC).", "r²SCAN+rVV10 single point with band energies, 2 runs (14 atoms, 48 k-points): 9 s (bands at 8 k-points) and 10 s (bands at 31 k-points) on 4 vCPUs.", "The learned potential PET-MAD, first guess at the structure, which DFT may not use (14 atoms): 17 s on 4 vCPUs (AMD EPYC).", "r²SCAN+rVV10 single point, 13 runs (14 atoms): from 7 s (112 k-points, light settings) to 28 s (112 k-points, spin-polarised, light settings) on 4 vCPUs (AMD EPYC), summing to 4.0 min.", "r²SCAN+rVV10 single point, 17 runs: from 7 s (28 atoms, 56 k-points, spin-polarised, light settings) to 6.7 min (56 atoms, 140 k-points, spin-polarised) on 16 vCPUs (AMD EPYC), summing to 12 min.", "r²SCAN+rVV10 relaxation, 15 runs: from 11 s (14 atoms, 100 k-points, spin-polarised, 2 steps) to 6.7 min (56 atoms, 75 k-points, spin-polarised, 7 steps) on 16 vCPUs (AMD EPYC), summing to 14 min.", "r²SCAN+rVV10 single point (14 atoms, 112 k-points, spin-polarised, light settings): 4.2 min on 4 vCPUs (AMD EPYC).", "r²SCAN+rVV10 single point with band energies, 5 runs (spin-polarised): from 21 s (14 atoms, 540 k-points, bands at 204 k-points) to 10 min (56 atoms, 140 k-points, bands at 215 k-points) on 16 vCPUs (AMD EPYC), summing to 29 min.", "The learned potential PET-OMat, relaxations of the shaken end members, with the choice of their supercell (56 atoms): 89 s on 4 vCPUs (AMD EPYC).", "icet and the learned potential PET-OMat, search for a special quasirandom structure, and its relaxation to start DFT from (56 atoms): 91 s on 4 vCPUs (Intel Xeon).", "r²SCAN+rVV10 relaxation, unconverged (56 atoms, 75 k-points, spin-polarised, 6 steps): 10 min on 16 vCPUs (AMD EPYC).", "Together these used 18 vCPU-hours.", "Its runs, timed or not, include those on its pure end members."]}}